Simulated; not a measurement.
{"formula": "Cu3PO4", "space_group": "I-42m", "property": "Seebeck coefficient against doping and temperature", "of": {"carriers": "holes"}, "method": {"name": "Boltzmann equation at a constant relaxation time, on r²SCAN's bands with spin–orbit coupling", "program": "The DFT code and BoltzTraP2 26.3.1", "known_error": "In our tests on six undoped semimetals at 300 K, it had the wrong sign in four, and missed the measured coefficients by 9 to 177 μV/K. In later tests with the DFT code on ScAs and WSi₂, whose bands overlap by over 1 eV, it had the right signs, and missed their small coefficients by up to 7 μV/K. Our only test on a doped crystal whose bands overlap by over 0.1 eV in r²SCAN was Cu₃SbSe₄, which is really a semiconductor, and there it missed measured coefficients by up to 340 μV/K."}, "notes": ["BoltzTraP2 interpolated the bands from 272 k-points that symmetry leaves distinct, and misses further points near the edges by about 1 meV.", "Each mass is that of one parabolic band with as many holes and the same conductivity or Seebeck coefficient. Those are of the holes alone, and count the undoped crystal's own among them.", "The values without an axis are for grains of all orientations side by side.", "While one sign of carrier conducts, the coefficient depends on how the relaxation time changes with energy, and not on its length. The second set of values has scattering in proportion to the density of states, which in doped crystals missed measurements by more, nearly always falling short, and sometimes had the wrong sign. Among undoped semimetals it had the measured sign in CoSi, NbP, NbAs, TaAs and ScAs, but on r²SCAN's bands not in Fe₂VAl.", "Doping only moves the Fermi level in the static crystal's bands, which is crude at 10²¹ per cm³. Phonon drag and polarons are left out, and whether the crystal can be so doped or so heated isn't calculated.", "The remaining notes are on the crystal's structure and ground state.", "r²SCAN binds monovalent Cu in oxides too weakly against divalent Cu and the metal, by about 0.1 eV for each Cu atom in our test against measurement. So it makes Cu₂O unstable against CuO and Cu, though the real one is stable.", "r²SCAN puts Cu's and Ag's filled d levels too high, so such a compound's gap is typically 0.8 to 1.5 eV too narrow, and can close."], "caution": "Some of these results are doubtful; see the notes after them.", "structure": {"cell": {"a": 4.467, "c": 8.938}, "sites": [["Cu", "2a", 0, 0, 0], ["Cu", "4d", 0, 0.5, 0.25], ["P", "2b", 0, 0, 0.5], ["O", "8i", 0.3002, 0.3002, 0.1001]], "relaxed_in": "r²SCAN", "starting_structure": "a guess, made by putting other elements into a known structure and scaling its cell"}, "values": {"net_doping_per_cm3": [1e+18, 1e+19, 1e+20, 1e+21], "seebeck_coefficient_microvolt_per_K": {"300 K": [0, 1, 9, 46], "600 K": [-28, -28, -23, 16], "900 K": [-49, -49, -47, -23]}, "seebeck_coefficient_with_scattering_by_density_of_states_microvolt_per_K": {"300 K": [-100, -101, -116, -181], "600 K": [-70, -70, -76, -124], "900 K": [-64, -64, -68, -97]}, "seebeck_coefficient_by_axis_microvolt_per_K": {"a": {"300 K": [9, 10, 19, 62], "600 K": [-18, -17, -11, 35], "900 K": [-41, -40, -37, -7]}, "c": {"300 K": [-22, -22, -19, -9], "600 K": [-53, -53, -52, -44], "900 K": [-68, -68, -69, -66]}}, "conductivity_over_relaxation_time_1e18_per_ohm_m_s": {"300 K": [14, 14, 14, 17], "600 K": [19, 19, 18, 18], "900 K": [25, 25, 24, 21]}, "conductivity_over_relaxation_time_by_axis_1e18_per_ohm_m_s": {"a": {"300 K": [15, 15, 15, 20], "600 K": [20, 20, 20, 20], "900 K": [26, 26, 26, 24]}, "c": {"300 K": [12, 12, 12, 11], "600 K": [16, 16, 16, 13], "900 K": [22, 22, 22, 17]}}, "undoped_seebeck_coefficient_microvolt_per_K": {"300 K": 0, "600 K": -28, "900 K": -49}, "undoped_seebeck_coefficient_with_scattering_by_density_of_states_microvolt_per_K": {"300 K": -100, "600 K": -70, "900 K": -64}, "undoped_seebeck_coefficient_by_axis_microvolt_per_K": {"a": {"300 K": 9, "600 K": -18, "900 K": -41}, "c": {"300 K": -22, "600 K": -53, "900 K": -68}}, "undoped_conductivity_over_relaxation_time_1e18_per_ohm_m_s": {"300 K": 14, "600 K": 19, "900 K": 25}, "undoped_conductivity_over_relaxation_time_by_axis_1e18_per_ohm_m_s": {"a": {"300 K": 15, "600 K": 20, "900 K": 26}, "c": {"300 K": 12, "600 K": 16, "900 K": 22}}, "undoped_carriers_of_each_sign_per_cm3": {"300 K": 2.3e+20, "600 K": 3.4e+20, "900 K": 4.7e+20}, "fermi_level_below_the_valence_band_top_eV": {"300 K": [-0.01, -0.01, 0.0, 0.05], "600 K": [-0.07, -0.07, -0.06, 0.0], "900 K": [-0.15, -0.14, -0.13, -0.06]}, "conductivity_mass_in_electron_masses": {"300 K": [3.7, 3.7, 3.7, 4.1], "600 K": [5.5, 5.5, 5.5, 5.9], "900 K": [8.0, 8.0, 8.0, 8.4]}, "seebeck_mass_in_electron_masses": {"300 K": [6.5, 6.5, 6.6, 6.8], "600 K": [6.1, 6.1, 6.0, 5.9], "900 K": [5.4, 5.4, 5.4, 5.3]}, "highest_power_factor_over_relaxation_time_1e10_W_per_m_K2_s": {"300 K": 3.6, "600 K": 0.46}, "doping_at_that_power_factor_per_cm3": {"300 K": 1e+21, "600 K": 1e+21}, "seebeck_coefficient_at_that_power_factor_microvolt_per_K": {"300 K": 46, "600 K": 16}, "overlap_of_these_bands_eV": 0.27}, "ground_state": {"method": "r²SCAN", "program": "dft", "energy_above_hull_meV_per_atom": 169, "magnetic_order": "none"}, "notes_on_the_results": {"notes": ["The undoped crystal's own electrons and holes change the coefficient by 10 μV/K or more up to 10²¹ per cm³ at 300 K, up to 10²¹ at 600 K and up to 10²¹ at 900 K, and the second set's often at heavier doping and lower temperature too. Those values, of which some even have their sign reversed, hang on the overlap, and on giving electrons and holes the same relaxation time. r²SCAN can close a real gap. HSE06 gives these bands a gap of 1.26 eV.", "The bands have an overlap of 0.27 eV, against an overlap of 0.27 eV without spin–orbit coupling. A narrow gap or an overlap can change much with the method, and these results with it.", "Within 0.3 eV of their top, the valence bands have maxima at a point near k = (0.54, 0, 0) (4 valleys, in one spin–orbit branch), at a point near k = (0.54, 0, 0) (4 valleys, in one spin–orbit branch, 0.03 eV lower), at the zone-boundary point k = (0.5, 0.5, 0.5) (2 valleys, 0.20 eV lower), at the zone-boundary point k = (0.5, 0, 0.5) (one valley, in one spin–orbit branch, 0.28 eV lower) and further off at other points. Here k is in the reciprocal axes of the conventional cell. Valleys with a barrier of under 15 meV between them count as one. Where the coupling parts the spins, a valley that is named for a point may lie beside it.", "If the real crystal has a gap, even HSE06 may leave it too narrow or closed, since the structure was relaxed without one, which can move the bonds that set it.", "The undoped values hang on the overlap, and the coefficient above all on the assumption that electrons and holes have the same relaxation time.", "The highest power factor is sought among the dopings of 10¹⁷ to 10²¹ per cm³ that give the coefficient the carriers' own sign, and leave the Fermi level within 0.5 eV of the overlap. At 300 and 600 K it is still rising at one of those limits. At 900 K there is no such doping. At 300 and 600 K its coefficient is under 100 μV/K in size, so the carriers' own conduction of heat would leave a poor thermoelectric.", "The remaining notes are on the crystal's structure and ground state.", "The crystal's relaxation moved far from the starting structure."]}, "run_times": {"this_property": ["r²SCAN+SOC single point with band energies, 3 runs (8 atoms, 600 k-points): from 16 s (bands at 50 k-points) to 33 s (bands at 200 k-points) on 16 vCPUs, summing to 66 s.", "BoltzTraP2, band interpolation and Boltzmann transport (8 atoms, 30 bands, 272 irreducible k-points): 26 s on 4 vCPUs (Intel Xeon).", "BoltzTraP2, band interpolation and search for valleys (8 atoms, 30 bands, 272 irreducible k-points): 4 s on 4 vCPUs (Intel Xeon).", "Together these used 20 vCPU-minutes."]}}